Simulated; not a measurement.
{"material": "amorphous La₀.₉Si₀.₁O₁.₅₅ on GaN", "family": "amorphous insulators on GaN and silicon carbide", "design": {"channel": "GaN", "host": "La", "guest": "Si", "share": 0.1, "nitrogen": 0}, "what": "one periodic stack of amorphous La₀.₉Si₀.₁O₁.₅₅ and GaN(0001), with two interfaces", "formula": "Ga120La34H18N120O68Si4", "method": "Quenched from the melt with the learned potential PET-MAD, and partly relaxed in r²SCAN with the channel's inner planes held. The barriers use this stack's line-up, HSE06 edges for the channel, and dielectric-dependent PBE0 edges for the vibrating glass. The channel is two mirrored halves, whose backs are capped with hydrogen and face each other across a gap.", "check_against_measurements": {"summary": "Barriers for holes were compared with 18 photoemission values from three groups, mostly of simple oxides on GaN. A change of insulator within one group's values was 0.63 eV off, against 1.03 eV for predicting no change, but among the metal oxides alone it was hardly better than predicting no change. Barriers for electrons failed the same check (1.6 eV off, no better than no change), and oxynitrides, the interface's own dipole and the other properties are unchecked.", "properties": {"barrier for holes": {"bar": "missed, with an error in a change of 0.63 eV, where 0.5 was allowed and predicting no change gives 1.03", "least_change_taken_as_resolved": "0.65 eV"}}, "failed": {"barrier for electrons": "an error in a change of 1.63 eV, against a bar of 0.50 and 1.60 for predicting no change"}}, "known_limit": "Against 12 measured cases on GaN and SiC, ten of this method's conduction edges were within about 0.8 eV, as often high as low. MgO's was about 3 eV too low, and that of an oxide of Al and Ti 1.5 eV too high. So a change in the barrier for electrons between insulators was no better than predicting none.", "caveats": ["By our own rule, a cell is partly crystallised if its cations' strongest Bragg peak is over half a perfect crystal's. Glassy ones have 0.15 to 0.4 of it, and some lie between.", "The hybrid's gaps of these glasses can miss those of real films by about 2 eV either way. Silica's is 9.9 eV against a measured 8.9 (Afanas'ev and Stesmans, 2000), and MgO's barriers on GaN are 2.3 eV for holes and 0.1 for electrons, against a measured 1.2 and 2.8 (Supardan and colleagues, 2019)."], "against_photoemission": "This very pair wasn't compared. In the check's La₂O₃ on GaN, the barrier for holes is 0.97 eV below one group's measured value. This design may miss by another amount.", "quench_ps": 13.8, "partly_crystallised": false, "strongest_bragg_peak_of_the_cations": 0.265, "barriers_ev": {"electrons": 1.886, "holes": 0.396}, "r2scan_gap_at_one_k_point_ev": 2.17, "largest_force_left_ev_angstrom": 0.197, "structure_from_learned_potential": {"lattice_angstrom": [[9.567, 5.524, 0.0], [-9.567, 5.524, 0.0], [0.0, 0.0, 47.094]], "sites_fractional": [["Ga", 0.006, 0.4993, 0.5969], ["Ga", 0.1809, 0.835, 0.5957], ["Ga", 0.0115, 0.9948, 0.5966], ["Ga", 0.1804, 0.33, 0.5963], ["Ga", 0.3367, 0.6656, 0.5962], ["Ga", 0.3326, 0.1644, 0.5837], ["Ga", 0.5015, 0.5022, 0.587], ["Ga", 0.6681, 0.8325, 0.5994], ["Ga", 0.5116, 0.0117, 0.5965], ["Ga", 0.6694, 0.3385, 0.5975], ["Ga", 0.8415, 0.6677, 0.5962], ["Ga", 0.8454, 0.1676, 0.5968], ["N", 0.1715, 0.6647, 0.5818], ["N", 0.3428, 0.0028, 0.5806], ["N", 0.1656, 0.1627, 0.5796], ["N", 0.336, 0.5011, 0.5803], ["N", 0.5049, 0.8382, 0.5839], ["N", 0.5023, 0.3341, 0.581], ["N", 0.6716, 0.6681, 0.5827], ["N", 0.8392, 0.9953, 0.5841], ["N", 0.6794, 0.176, 0.5829], ["N", 0.8368, 0.4989, 0.5829], ["N", 0.0095, 0.8298, 0.582], ["N", 0.012, 0.3337, 0.5833], ["Ga", 0.1666, 0.6656, 0.5408], ["Ga", 0.3341, 0.9961, 0.5389], ["Ga", 0.1626, 0.1662, 0.5386], ["Ga", 0.331, 0.5003, 0.5392], ["Ga", 0.5009, 0.8338, 0.5417], ["Ga", 0.5033, 0.3346, 0.5382], ["Ga", 0.6703, 0.6704, 0.5401], ["Ga", 0.8338, 0.9993, 0.5418], ["Ga", 0.6689, 0.168, 0.5412], ["Ga", 0.8346, 0.5, 0.5412], ["Ga", 0.0016, 0.8331, 0.5408], ["Ga", 0.0009, 0.3335, 0.5414], ["N", 0.0, 0.5, 0.527], ["N", 0.1667, 0.8333, 0.527], ["N", 0.0, 0.0, 0.527], ["N", 0.1667, 0.3333, 0.527], ["N", 0.3333, 0.6667, 0.527], ["N", 0.3333, 0.1667, 0.527], ["N", 0.5, 0.5, 0.527], ["N", 0.6667, 0.8333, 0.527], ["N", 0.5, 0.0, 0.527], ["N", 0.6667, 0.3333, 0.527], ["N", 0.8333, 0.6667, 0.527], ["N", 0.8333, 0.1667, 0.527], ["Ga", 0.0, 0.5, 0.4855], ["Ga", 0.1667, 0.8333, 0.4855], ["Ga", 0.0, 0.0, 0.4855], ["Ga", 0.1667, 0.3333, 0.4855], ["Ga", 0.3333, 0.6667, 0.4855], ["Ga", 0.3333, 0.1667, 0.4855], ["Ga", 0.5, 0.5, 0.4855], ["Ga", 0.6667, 0.8333, 0.4855], ["Ga", 0.5, 0.0, 0.4855], ["Ga", 0.6667, 0.3333, 0.4855], ["Ga", 0.8333, 0.6667, 0.4855], ["Ga", 0.8333, 0.1667, 0.4855], ["N", 0.1667, 0.6667, 0.4719], ["N", 0.3333, 1.0, 0.4719], ["N", 0.1667, 0.1667, 0.4719], ["N", 0.3333, 0.5, 0.4719], ["N", 0.5, 0.8333, 0.4719], ["N", 0.5, 0.3333, 0.4719], ["N", 0.6667, 0.6667, 0.4719], ["N", 0.8333, 1.0, 0.4719], ["N", 0.6667, 0.1667, 0.4719], ["N", 0.8333, 0.5, 0.4719], ["N", 0.0, 0.8333, 0.4719], ["N", 1.0, 0.3333, 0.4719], ["Ga", 0.1667, 0.6667, 0.4303], ["Ga", 0.3333, 1.0, 0.4303], ["Ga", 0.1667, 0.1667, 0.4303], ["Ga", 0.3333, 0.5, 0.4303], ["Ga", 0.5, 0.8333, 0.4303], ["Ga", 0.5, 0.3333, 0.4303], ["Ga", 0.6667, 0.6667, 0.4303], ["Ga", 0.8333, 1.0, 0.4303], ["Ga", 0.6667, 0.1667, 0.4303], ["Ga", 0.8333, 0.5, 0.4303], ["Ga", 0.0, 0.8333, 0.4303], ["Ga", 1.0, 0.3333, 0.4303], ["N", 0.0, 0.5, 0.4167], ["N", 0.1667, 0.8333, 0.4167], ["N", 0.0, 0.0, 0.4167], ["N", 0.1667, 0.3333, 0.4167], ["N", 0.3333, 0.6667, 0.4167], ["N", 0.3333, 0.1667, 0.4167], ["N", 0.5, 0.5, 0.4167], ["N", 0.6667, 0.8333, 0.4167], ["N", 0.5, 0.0, 0.4167], ["N", 0.6667, 0.3333, 0.4167], ["N", 0.8333, 0.6667, 0.4167], ["N", 0.8333, 0.1667, 0.4167], ["Ga", 0.0, 0.5, 0.3752], ["Ga", 0.1667, 0.8333, 0.3752], ["Ga", 0.0, 0.0, 0.3752], ["Ga", 0.1667, 0.3333, 0.3752], ["Ga", 0.3333, 0.6667, 0.3752], ["Ga", 0.3333, 0.1667, 0.3752], ["Ga", 0.5, 0.5, 0.3752], ["Ga", 0.6667, 0.8333, 0.3752], ["Ga", 0.5, 0.0, 0.3752], ["Ga", 0.6667, 0.3333, 0.3752], ["Ga", 0.8333, 0.6667, 0.3752], ["Ga", 0.8333, 0.1667, 0.3752], ["N", 0.1667, 0.6667, 0.3616], ["N", 0.3333, 1.0, 0.3616], ["N", 0.1667, 0.1667, 0.3616], ["N", 0.3333, 0.5, 0.3616], ["N", 0.5, 0.8333, 0.3616], ["N", 0.5, 0.3333, 0.3616], ["N", 0.6667, 0.6667, 0.3616], ["N", 0.8333, 1.0, 0.3616], ["N", 0.6667, 0.1667, 0.3616], ["N", 0.8333, 0.5, 0.3616], ["N", 0.0, 0.8333, 0.3616], ["N", 1.0, 0.3333, 0.3616], ["H", 0.3333, 1.0, 0.3399], ["H", 0.1667, 0.1667, 0.3399], ["H", 0.3333, 0.5, 0.3399], ["H", 0.5, 0.8333, 0.3399], ["H", 0.6667, 0.6667, 0.3399], ["H", 0.6667, 0.1667, 0.3399], ["H", 0.8333, 0.5, 0.3399], ["H", 0.0, 0.8333, 0.3399], ["H", 1.0, 0.3333, 0.3399], ["Ga", 0.0064, 0.4956, 0.9985], ["Ga", 0.1659, 0.8278, 0.0002], ["Ga", 0.0015, 0.9955, 0.0028], ["Ga", 0.1636, 0.3259, 0.0], ["Ga", 0.3381, 0.6681, 0.9987], ["Ga", 0.3307, 0.1608, 0.0009], ["Ga", 0.4999, 0.5009, 0.9989], ["Ga", 0.6718, 0.8378, 0.9986], ["Ga", 0.5008, 0.9984, 0.0034], ["Ga", 0.6697, 0.3329, 0.002], ["Ga", 0.8335, 0.6633, 0.998], ["Ga", 0.8343, 0.1681, 0.0066], ["N", 0.1702, 0.6656, 0.0129], ["N", 0.3313, 0.9956, 0.0139], ["N", 0.1681, 0.1633, 0.0146], ["N", 0.3315, 0.4971, 0.0125], ["N", 0.504, 0.8326, 0.0137], ["N", 0.4988, 0.3309, 0.0122], ["N", 0.6682, 0.6671, 0.0125], ["N", 0.8371, 0.9995, 0.0146], ["N", 0.6645, 0.1662, 0.0165], ["N", 0.8382, 0.499, 0.0126], ["N", 0.9991, 0.8268, 0.0138], ["N", 0.0041, 0.3336, 0.0152], ["Ga", 0.1674, 0.6664, 0.0547], ["Ga", 0.3324, 0.9992, 0.0557], ["Ga", 0.167, 0.1669, 0.0558], ["Ga", 0.3332, 0.4999, 0.0545], ["Ga", 0.5006, 0.8322, 0.0552], ["Ga", 0.4997, 0.3335, 0.0549], ["Ga", 0.6672, 0.6668, 0.0543], ["Ga", 0.8332, 0.9984, 0.0561], ["Ga", 0.6658, 0.1669, 0.0571], ["Ga", 0.8351, 0.5008, 0.0547], ["Ga", 0.9996, 0.8314, 0.0553], ["Ga", 0.0021, 0.3353, 0.0561], ["N", 0.0, 0.5, 0.0687], ["N", 0.1667, 0.8333, 0.0687], ["N", 0.0, 0.0, 0.0687], ["N", 0.1667, 0.3333, 0.0687], ["N", 0.3333, 0.6667, 0.0687], ["N", 0.3333, 0.1667, 0.0687], ["N", 0.5, 0.5, 0.0687], ["N", 0.6667, 0.8333, 0.0687], ["N", 0.5, 0.0, 0.0687], ["N", 0.6667, 0.3333, 0.0687], ["N", 0.8333, 0.6667, 0.0687], ["N", 0.8333, 0.1667, 0.0687], ["Ga", 0.0, 0.5, 0.1103], ["Ga", 0.1667, 0.8333, 0.1103], ["Ga", 0.0, 0.0, 0.1103], ["Ga", 0.1667, 0.3333, 0.1103], ["Ga", 0.3333, 0.6667, 0.1103], ["Ga", 0.3333, 0.1667, 0.1103], ["Ga", 0.5, 0.5, 0.1103], ["Ga", 0.6667, 0.8333, 0.1103], ["Ga", 0.5, 0.0, 0.1103], ["Ga", 0.6667, 0.3333, 0.1103], ["Ga", 0.8333, 0.6667, 0.1103], ["Ga", 0.8333, 0.1667, 0.1103], ["N", 0.1667, 0.6667, 0.1239], ["N", 0.3333, 1.0, 0.1239], ["N", 0.1667, 0.1667, 0.1239], ["N", 0.3333, 0.5, 0.1239], ["N", 0.5, 0.8333, 0.1239], ["N", 0.5, 0.3333, 0.1239], ["N", 0.6667, 0.6667, 0.1239], ["N", 0.8333, 1.0, 0.1239], ["N", 0.6667, 0.1667, 0.1239], ["N", 0.8333, 0.5, 0.1239], ["N", 0.0, 0.8333, 0.1239], ["N", 1.0, 0.3333, 0.1239], ["Ga", 0.1667, 0.6667, 0.1654], ["Ga", 0.3333, 1.0, 0.1654], ["Ga", 0.1667, 0.1667, 0.1654], ["Ga", 0.3333, 0.5, 0.1654], ["Ga", 0.5, 0.8333, 0.1654], ["Ga", 0.5, 0.3333, 0.1654], ["Ga", 0.6667, 0.6667, 0.1654], ["Ga", 0.8333, 1.0, 0.1654], ["Ga", 0.6667, 0.1667, 0.1654], ["Ga", 0.8333, 0.5, 0.1654], ["Ga", 0.0, 0.8333, 0.1654], ["Ga", 1.0, 0.3333, 0.1654], ["N", 0.0, 0.5, 0.179], ["N", 0.1667, 0.8333, 0.179], ["N", 0.0, 0.0, 0.179], ["N", 0.1667, 0.3333, 0.179], ["N", 0.3333, 0.6667, 0.179], ["N", 0.3333, 0.1667, 0.179], ["N", 0.5, 0.5, 0.179], ["N", 0.6667, 0.8333, 0.179], ["N", 0.5, 0.0, 0.179], ["N", 0.6667, 0.3333, 0.179], ["N", 0.8333, 0.6667, 0.179], ["N", 0.8333, 0.1667, 0.179], ["Ga", 0.0, 0.5, 0.2206], ["Ga", 0.1667, 0.8333, 0.2206], ["Ga", 0.0, 0.0, 0.2206], ["Ga", 0.1667, 0.3333, 0.2206], ["Ga", 0.3333, 0.6667, 0.2206], ["Ga", 0.3333, 0.1667, 0.2206], ["Ga", 0.5, 0.5, 0.2206], ["Ga", 0.6667, 0.8333, 0.2206], ["Ga", 0.5, 0.0, 0.2206], ["Ga", 0.6667, 0.3333, 0.2206], ["Ga", 0.8333, 0.6667, 0.2206], ["Ga", 0.8333, 0.1667, 0.2206], ["N", 0.1667, 0.6667, 0.2342], ["N", 0.3333, 1.0, 0.2342], ["N", 0.1667, 0.1667, 0.2342], ["N", 0.3333, 0.5, 0.2342], ["N", 0.5, 0.8333, 0.2342], ["N", 0.5, 0.3333, 0.2342], ["N", 0.6667, 0.6667, 0.2342], ["N", 0.8333, 1.0, 0.2342], ["N", 0.6667, 0.1667, 0.2342], ["N", 0.8333, 0.5, 0.2342], ["N", 0.0, 0.8333, 0.2342], ["N", 1.0, 0.3333, 0.2342], ["H", 0.3333, 1.0, 0.2558], ["H", 0.1667, 0.1667, 0.2558], ["H", 0.3333, 0.5, 0.2558], ["H", 0.5, 0.8333, 0.2558], ["H", 0.6667, 0.6667, 0.2558], ["H", 0.6667, 0.1667, 0.2558], ["H", 0.8333, 0.5, 0.2558], ["H", 0.0, 0.8333, 0.2558], ["H", 1.0, 0.3333, 0.2558], ["O", 0.0588, 0.9957, 0.634], ["La", 0.535, 0.2862, 0.7954], ["La", 0.6549, 0.6675, 0.7981], ["O", 0.0487, 0.2976, 0.9026], ["La", 0.6815, 0.2319, 0.8757], ["O", 0.7387, 0.3085, 0.7203], ["O", 0.8776, 0.9468, 0.8979], ["O", 0.5332, 0.759, 0.9038], ["O", 0.9639, 0.3262, 0.7784], ["La", 0.0286, 0.1857, 0.8588], ["O", 0.415, 0.2166, 0.7471], ["O", 0.0208, 0.9871, 0.9629], ["O", 0.4292, 0.8505, 0.743], ["O", 0.201, 0.6563, 0.9044], ["La", 0.9842, 0.5521, 0.7896], ["La", 0.9527, 0.584, 0.9288], ["O", 0.6239, 0.353, 0.8429], ["La", 0.1987, 0.09, 0.7184], ["O", 0.5967, 0.8536, 0.8111], ["O", 0.4601, 0.3828, 0.6837], ["O", 0.392, 0.0819, 0.6898], ["La", 0.9632, 0.236, 0.731], ["O", 0.4123, 0.4389, 0.905], ["La", 0.2021, 0.3739, 0.7921], ["Si", 0.8752, 0.4546, 0.711], ["O", 0.9719, 0.5037, 0.842], ["O", 0.6999, 0.8668, 0.96], ["O", 0.1341, 0.9855, 0.9153], ["O", 0.7539, 0.5041, 0.7929], ["La", 0.1901, 0.5926, 0.8576], ["O", 0.4482, 0.449, 0.7881], ["La", 0.4364, 0.3922, 0.8594], ["O", 0.2453, 0.3258, 0.6321], ["O", 0.8841, 0.7757, 0.8174], ["O", 0.6438, 0.0188, 0.6896], ["Si", 0.1558, 0.9848, 0.9501], ["La", 0.0849, 0.9588, 0.8009], ["O", 0.2194, 0.3873, 0.7402], ["O", 0.0353, 0.4927, 0.9602], ["O", 0.7672, 0.0516, 0.7496], ["O", 0.1649, 0.8476, 0.9594], ["La", 0.9355, 0.1239, 0.9362], ["La", 0.4884, 0.3147, 0.9313], ["O", 0.9444, 0.7463, 0.892], ["La", 0.2432, 0.4797, 0.9322], ["O", 0.4493, 0.2041, 0.8882], ["La", 0.7268, 0.2276, 0.6619], ["La", 0.8142, 0.5863, 0.8518], ["O", 0.3593, 0.6866, 0.9598], ["O", 0.8111, 0.1779, 0.9679], ["O", 0.8614, 0.168, 0.6361], ["Si", 0.0013, 0.9108, 0.8916], ["La", 0.383, 0.2035, 0.6528], ["O", 0.217, 0.6754, 0.6842], ["La", 0.4606, 0.4524, 0.7323], ["La", 0.4214, 0.8551, 0.9248], ["O", 0.0217, 0.1387, 0.8101], ["La", 0.43, 0.846, 0.6605], ["O", 0.1376, 0.2897, 0.9616], ["La", 0.6391, 0.8431, 0.7241], ["La", 0.5356, 0.0972, 0.7308], ["O", 0.498, 0.4993, 0.9598], ["La", 0.3084, 0.9998, 0.8624], ["La", 0.9187, 0.7521, 0.7344], ["O", 0.5018, 0.9702, 0.8739], ["O", 0.0795, 0.9917, 0.8627], ["O", 0.5242, 0.03, 0.9641], ["O", 0.2387, 0.6007, 0.7868], ["O", 0.2381, 0.8476, 0.6327], ["O", 0.6602, 0.8142, 0.6383], ["O", 0.0137, 0.5017, 0.6357], ["O", 0.0306, 0.9842, 0.7527], ["La", 0.1671, 0.453, 0.6602], ["O", 0.3001, 0.1257, 0.96], ["O", 0.7456, 0.446, 0.9006], ["La", 0.6387, 0.8691, 0.8617], ["O", 0.3443, 0.638, 0.6343], ["O", 0.1226, 0.7922, 0.775], ["O", 0.2495, 0.8001, 0.8355], ["O", 0.6737, 0.6736, 0.7485], ["Si", 0.6717, 0.1631, 0.9536], ["La", 0.0469, 0.7243, 0.6612], ["O", 0.6857, 0.1348, 0.9208], ["O", 0.9612, 0.3922, 0.693], ["O", 0.7941, 0.1133, 0.8506], ["O", 0.0487, 0.1548, 0.695], ["O", 0.8399, 0.6751, 0.6349], ["O", 0.5272, 0.0558, 0.6346], ["O", 0.9777, 0.5494, 0.7366], ["O", 0.3254, 0.1315, 0.8237], ["O", 0.566, 0.096, 0.7845], ["O", 0.2284, 0.4014, 0.8438], ["La", 0.6647, 0.6921, 0.9322], ["O", 0.443, 0.6351, 0.7084], ["La", 0.6517, 0.6029, 0.6638], ["La", 0.7842, 0.1054, 0.7974], ["La", 0.2464, 0.632, 0.7308], ["O", 0.6246, 0.3468, 0.6355], ["O", 0.831, 0.6542, 0.9588], ["O", 0.7784, 0.7926, 0.6933], ["O", 0.6133, 0.6215, 0.8502], ["La", 0.891, 0.9896, 0.6617], ["La", 0.3799, 0.8476, 0.7934], ["O", 0.6681, 0.3054, 0.9617], ["O", 0.8334, 0.5539, 0.6931], ["O", 0.0748, 0.8696, 0.7003]]}, "structure_after_r2scan": {"lattice_angstrom": [[9.567, 5.524, 0.0], [-9.567, 5.524, 0.0], [0.0, 0.0, 47.094]], "sites_fractional": [["Ga", 0.0014, 0.4994, 0.5975], ["Ga", 0.1743, 0.834, 0.5957], ["Ga", 0.007, 0.9958, 0.5971], ["Ga", 0.1732, 0.3309, 0.5967], ["Ga", 0.3328, 0.666, 0.5973], ["Ga", 0.3305, 0.1637, 0.5843], ["Ga", 0.4978, 0.5016, 0.5873], ["Ga", 0.6643, 0.8327, 0.5989], ["Ga", 0.5067, 0.0096, 0.5965], ["Ga", 0.6628, 0.3378, 0.5978], ["Ga", 0.8347, 0.6671, 0.5961], ["Ga", 0.8399, 0.1671, 0.5975], ["N", 0.1679, 0.6646, 0.582], ["N", 0.3383, 0.0012, 0.5804], ["N", 0.1641, 0.1642, 0.5802], ["N", 0.3322, 0.5014, 0.5808], ["N", 0.5005, 0.8371, 0.5835], ["N", 0.4986, 0.334, 0.5802], ["N", 0.6669, 0.6678, 0.5819], ["N", 0.8361, 0.9966, 0.5838], ["N", 0.6745, 0.1755, 0.583], ["N", 0.832, 0.4984, 0.583], ["N", 0.0043, 0.8303, 0.582], ["N", 0.0062, 0.3333, 0.5832], ["Ga", 0.1663, 0.6655, 0.5412], ["Ga", 0.3338, 0.9962, 0.5392], ["Ga", 0.1625, 0.1663, 0.5392], ["Ga", 0.3306, 0.5006, 0.5397], ["Ga", 0.5002, 0.8335, 0.5419], ["Ga", 0.5029, 0.3345, 0.5383], ["Ga", 0.6696, 0.6701, 0.5402], ["Ga", 0.8334, 0.9996, 0.5421], ["Ga", 0.6686, 0.1682, 0.5416], ["Ga", 0.834, 0.4999, 0.5416], ["Ga", 0.0009, 0.8331, 0.5411], ["Ga", 0.0001, 0.3335, 0.5418], ["N", 0.0, 0.5, 0.527], ["N", 0.1667, 0.8333, 0.527], ["N", 0.0, 0.0, 0.527], ["N", 0.1667, 0.3333, 0.527], ["N", 0.3333, 0.6667, 0.527], ["N", 0.3333, 0.1667, 0.527], ["N", 0.5, 0.5, 0.527], ["N", 0.6667, 0.8333, 0.527], ["N", 0.5, 0.0, 0.527], ["N", 0.6667, 0.3333, 0.527], ["N", 0.8333, 0.6667, 0.527], ["N", 0.8333, 0.1667, 0.527], ["Ga", 0.0, 0.5, 0.4855], ["Ga", 0.1667, 0.8333, 0.4855], ["Ga", 0.0, 0.0, 0.4855], ["Ga", 0.1667, 0.3333, 0.4855], ["Ga", 0.3333, 0.6667, 0.4855], ["Ga", 0.3333, 0.1667, 0.4855], ["Ga", 0.5, 0.5, 0.4855], ["Ga", 0.6667, 0.8333, 0.4855], ["Ga", 0.5, 0.0, 0.4855], ["Ga", 0.6667, 0.3333, 0.4855], ["Ga", 0.8333, 0.6667, 0.4855], ["Ga", 0.8333, 0.1667, 0.4855], ["N", 0.1667, 0.6667, 0.4719], ["N", 0.3333, 1.0, 0.4719], ["N", 0.1667, 0.1667, 0.4719], ["N", 0.3333, 0.5, 0.4719], ["N", 0.5, 0.8333, 0.4719], ["N", 0.5, 0.3333, 0.4719], ["N", 0.6667, 0.6667, 0.4719], ["N", 0.8333, 1.0, 0.4719], ["N", 0.6667, 0.1667, 0.4719], ["N", 0.8333, 0.5, 0.4719], ["N", 0.0, 0.8333, 0.4719], ["N", 1.0, 0.3333, 0.4719], ["Ga", 0.1667, 0.6667, 0.4303], ["Ga", 0.3333, 1.0, 0.4303], ["Ga", 0.1667, 0.1667, 0.4303], ["Ga", 0.3333, 0.5, 0.4303], ["Ga", 0.5, 0.8333, 0.4303], ["Ga", 0.5, 0.3333, 0.4303], ["Ga", 0.6667, 0.6667, 0.4303], ["Ga", 0.8333, 1.0, 0.4303], ["Ga", 0.6667, 0.1667, 0.4303], ["Ga", 0.8333, 0.5, 0.4303], ["Ga", 0.0, 0.8333, 0.4303], ["Ga", 1.0, 0.3333, 0.4303], ["N", 0.0, 0.5, 0.4167], ["N", 0.1667, 0.8333, 0.4167], ["N", 0.0, 0.0, 0.4167], ["N", 0.1667, 0.3333, 0.4167], ["N", 0.3333, 0.6667, 0.4167], ["N", 0.3333, 0.1667, 0.4167], ["N", 0.5, 0.5, 0.4167], ["N", 0.6667, 0.8333, 0.4167], ["N", 0.5, 0.0, 0.4167], ["N", 0.6667, 0.3333, 0.4167], ["N", 0.8333, 0.6667, 0.4167], ["N", 0.8333, 0.1667, 0.4167], ["Ga", 0.0, 0.5, 0.3752], ["Ga", 0.1667, 0.8333, 0.3752], ["Ga", 0.0, 0.0, 0.3752], ["Ga", 0.1667, 0.3333, 0.3752], ["Ga", 0.3333, 0.6667, 0.3752], ["Ga", 0.3333, 0.1667, 0.3752], ["Ga", 0.5, 0.5, 0.3752], ["Ga", 0.6667, 0.8333, 0.3752], ["Ga", 0.5, 0.0, 0.3752], ["Ga", 0.6667, 0.3333, 0.3752], ["Ga", 0.8333, 0.6667, 0.3752], ["Ga", 0.8333, 0.1667, 0.3752], ["N", 0.1667, 0.6667, 0.3616], ["N", 0.3333, 1.0, 0.3616], ["N", 0.1667, 0.1667, 0.3616], ["N", 0.3333, 0.5, 0.3616], ["N", 0.5, 0.8333, 0.3616], ["N", 0.5, 0.3333, 0.3616], ["N", 0.6667, 0.6667, 0.3616], ["N", 0.8333, 1.0, 0.3616], ["N", 0.6667, 0.1667, 0.3616], ["N", 0.8333, 0.5, 0.3616], ["N", 0.0, 0.8333, 0.3616], ["N", 1.0, 0.3333, 0.3616], ["H", 0.3333, 1.0, 0.3399], ["H", 0.1667, 0.1667, 0.3399], ["H", 0.3333, 0.5, 0.3399], ["H", 0.5, 0.8333, 0.3399], ["H", 0.6667, 0.6667, 0.3399], ["H", 0.6667, 0.1667, 0.3399], ["H", 0.8333, 0.5, 0.3399], ["H", 0.0, 0.8333, 0.3399], ["H", 1.0, 0.3333, 0.3399], ["Ga", 0.0002, 0.4976, 0.9984], ["Ga", 0.1618, 0.8291, 0.9998], ["Ga", 0.9978, 0.9975, 0.0028], ["Ga", 0.1602, 0.3278, 0.9999], ["Ga", 0.3336, 0.6696, 0.9989], ["Ga", 0.3262, 0.161, 0.0], ["Ga", 0.4969, 0.5039, 0.9991], ["Ga", 0.6684, 0.8394, 0.9985], ["Ga", 0.498, 0.0001, 0.0026], ["Ga", 0.6648, 0.3349, 0.0018], ["Ga", 0.8284, 0.6661, 0.9977], ["Ga", 0.8296, 0.1703, 0.0061], ["N", 0.1653, 0.6669, 0.0131], ["N", 0.3284, 0.9969, 0.0136], ["N", 0.1654, 0.1649, 0.0146], ["N", 0.3279, 0.4988, 0.0129], ["N", 0.5008, 0.8347, 0.0137], ["N", 0.4937, 0.3316, 0.0123], ["N", 0.665, 0.6696, 0.013], ["N", 0.834, 0.0025, 0.0146], ["N", 0.6602, 0.168, 0.0165], ["N", 0.8329, 0.5011, 0.0128], ["N", 0.9961, 0.8288, 0.0138], ["N", 0.9999, 0.3354, 0.0151], ["Ga", 0.1666, 0.6666, 0.0545], ["Ga", 0.3321, 0.9994, 0.0552], ["Ga", 0.167, 0.1673, 0.0555], ["Ga", 0.3326, 0.5002, 0.0543], ["Ga", 0.5003, 0.8327, 0.0549], ["Ga", 0.4987, 0.3333, 0.0546], ["Ga", 0.667, 0.6673, 0.0543], ["Ga", 0.8329, 0.999, 0.0558], ["Ga", 0.6651, 0.167, 0.0568], ["Ga", 0.8344, 0.5011, 0.0544], ["Ga", 0.9991, 0.8314, 0.055], ["Ga", 0.0016, 0.3354, 0.0557], ["N", 0.0, 0.5, 0.0687], ["N", 0.1667, 0.8333, 0.0687], ["N", 0.0, 0.0, 0.0687], ["N", 0.1667, 0.3333, 0.0687], ["N", 0.3333, 0.6667, 0.0687], ["N", 0.3333, 0.1667, 0.0687], ["N", 0.5, 0.5, 0.0687], ["N", 0.6667, 0.8333, 0.0687], ["N", 0.5, 0.0, 0.0687], ["N", 0.6667, 0.3333, 0.0687], ["N", 0.8333, 0.6667, 0.0687], ["N", 0.8333, 0.1667, 0.0687], ["Ga", 0.0, 0.5, 0.1103], ["Ga", 0.1667, 0.8333, 0.1103], ["Ga", 0.0, 0.0, 0.1103], ["Ga", 0.1667, 0.3333, 0.1103], ["Ga", 0.3333, 0.6667, 0.1103], ["Ga", 0.3333, 0.1667, 0.1103], ["Ga", 0.5, 0.5, 0.1103], ["Ga", 0.6667, 0.8333, 0.1103], ["Ga", 0.5, 0.0, 0.1103], ["Ga", 0.6667, 0.3333, 0.1103], ["Ga", 0.8333, 0.6667, 0.1103], ["Ga", 0.8333, 0.1667, 0.1103], ["N", 0.1667, 0.6667, 0.1239], ["N", 0.3333, 1.0, 0.1239], ["N", 0.1667, 0.1667, 0.1239], ["N", 0.3333, 0.5, 0.1239], ["N", 0.5, 0.8333, 0.1239], ["N", 0.5, 0.3333, 0.1239], ["N", 0.6667, 0.6667, 0.1239], ["N", 0.8333, 1.0, 0.1239], ["N", 0.6667, 0.1667, 0.1239], ["N", 0.8333, 0.5, 0.1239], ["N", 0.0, 0.8333, 0.1239], ["N", 1.0, 0.3333, 0.1239], ["Ga", 0.1667, 0.6667, 0.1654], ["Ga", 0.3333, 1.0, 0.1654], ["Ga", 0.1667, 0.1667, 0.1654], ["Ga", 0.3333, 0.5, 0.1654], ["Ga", 0.5, 0.8333, 0.1654], ["Ga", 0.5, 0.3333, 0.1654], ["Ga", 0.6667, 0.6667, 0.1654], ["Ga", 0.8333, 1.0, 0.1654], ["Ga", 0.6667, 0.1667, 0.1654], ["Ga", 0.8333, 0.5, 0.1654], ["Ga", 0.0, 0.8333, 0.1654], ["Ga", 1.0, 0.3333, 0.1654], ["N", 0.0, 0.5, 0.179], ["N", 0.1667, 0.8333, 0.179], ["N", 0.0, 0.0, 0.179], ["N", 0.1667, 0.3333, 0.179], ["N", 0.3333, 0.6667, 0.179], ["N", 0.3333, 0.1667, 0.179], ["N", 0.5, 0.5, 0.179], ["N", 0.6667, 0.8333, 0.179], ["N", 0.5, 0.0, 0.179], ["N", 0.6667, 0.3333, 0.179], ["N", 0.8333, 0.6667, 0.179], ["N", 0.8333, 0.1667, 0.179], ["Ga", 0.0, 0.5, 0.2206], ["Ga", 0.1667, 0.8333, 0.2206], ["Ga", 0.0, 0.0, 0.2206], ["Ga", 0.1667, 0.3333, 0.2206], ["Ga", 0.3333, 0.6667, 0.2206], ["Ga", 0.3333, 0.1667, 0.2206], ["Ga", 0.5, 0.5, 0.2206], ["Ga", 0.6667, 0.8333, 0.2206], ["Ga", 0.5, 0.0, 0.2206], ["Ga", 0.6667, 0.3333, 0.2206], ["Ga", 0.8333, 0.6667, 0.2206], ["Ga", 0.8333, 0.1667, 0.2206], ["N", 0.1667, 0.6667, 0.2342], ["N", 0.3333, 1.0, 0.2342], ["N", 0.1667, 0.1667, 0.2342], ["N", 0.3333, 0.5, 0.2342], ["N", 0.5, 0.8333, 0.2342], ["N", 0.5, 0.3333, 0.2342], ["N", 0.6667, 0.6667, 0.2342], ["N", 0.8333, 1.0, 0.2342], ["N", 0.6667, 0.1667, 0.2342], ["N", 0.8333, 0.5, 0.2342], ["N", 0.0, 0.8333, 0.2342], ["N", 1.0, 0.3333, 0.2342], ["H", 0.3333, 1.0, 0.2558], ["H", 0.1667, 0.1667, 0.2558], ["H", 0.3333, 0.5, 0.2558], ["H", 0.5, 0.8333, 0.2558], ["H", 0.6667, 0.6667, 0.2558], ["H", 0.6667, 0.1667, 0.2558], ["H", 0.8333, 0.5, 0.2558], ["H", 0.0, 0.8333, 0.2558], ["H", 1.0, 0.3333, 0.2558], ["O", 0.0503, 0.0004, 0.6344], ["La", 0.4859, 0.2783, 0.7953], ["La", 0.6017, 0.6625, 0.7982], ["O", 0.0281, 0.2969, 0.9028], ["La", 0.6413, 0.2322, 0.8753], ["O", 0.711, 0.3054, 0.7163], ["O", 0.8568, 0.9516, 0.8994], ["O", 0.5023, 0.7644, 0.9046], ["O", 0.9172, 0.3226, 0.7767], ["La", 0.9781, 0.1731, 0.8592], ["O", 0.3823, 0.2185, 0.7457], ["O", 0.0125, 0.9903, 0.9633], ["O", 0.3831, 0.8502, 0.7423], ["O", 0.1638, 0.6526, 0.9059], ["La", 0.9321, 0.5435, 0.7894], ["La", 0.9199, 0.5766, 0.9283], ["O", 0.568, 0.348, 0.8432], ["La", 0.1631, 0.0907, 0.7183], ["O", 0.548, 0.8526, 0.809], ["O", 0.4272, 0.3839, 0.6828], ["O", 0.3551, 0.0748, 0.6892], ["La", 0.9236, 0.2303, 0.7302], ["O", 0.3908, 0.4519, 0.9065], ["La", 0.1562, 0.3754, 0.7922], ["Si", 0.8447, 0.4582, 0.7097], ["O", 0.9199, 0.5004, 0.8426], ["O", 0.6951, 0.8711, 0.9604], ["O", 0.1111, 0.9753, 0.9149], ["O", 0.7051, 0.5028, 0.7947], ["La", 0.1372, 0.5763, 0.8593], ["O", 0.3978, 0.4384, 0.7883], ["La", 0.3899, 0.3939, 0.8613], ["O", 0.2265, 0.3292, 0.6331], ["O", 0.8278, 0.7785, 0.8189], ["O", 0.6139, 0.0178, 0.6895], ["Si", 0.1437, 0.9844, 0.9495], ["La", 0.0339, 0.9537, 0.801], ["O", 0.1778, 0.3831, 0.7404], ["O", 0.0147, 0.4959, 0.9601], ["O", 0.7257, 0.0444, 0.7486], ["O", 0.1573, 0.8501, 0.9593], ["La", 0.9233, 0.125, 0.9367], ["La", 0.4752, 0.3257, 0.9307], ["O", 0.9067, 0.7422, 0.8915], ["La", 0.2186, 0.4842, 0.9319], ["O", 0.4057, 0.2023, 0.8887], ["La", 0.7062, 0.2208, 0.6617], ["La", 0.7631, 0.5853, 0.8512], ["O", 0.3434, 0.689, 0.9605], ["O", 0.7995, 0.1806, 0.9679], ["O", 0.8449, 0.1617, 0.6364], ["Si", 0.974, 0.9086, 0.8917], ["La", 0.3527, 0.2015, 0.6531], ["O", 0.1872, 0.6857, 0.6847], ["La", 0.4172, 0.4493, 0.7322], ["La", 0.3857, 0.8555, 0.9258], ["O", 0.9821, 0.1404, 0.8102], ["La", 0.3996, 0.8488, 0.6624], ["O", 0.1291, 0.2945, 0.9618], ["La", 0.5904, 0.8348, 0.7241], ["La", 0.5047, 0.0996, 0.7306], ["O", 0.4954, 0.5092, 0.9605], ["La", 0.2735, 0.9923, 0.8629], ["La", 0.8729, 0.7526, 0.733], ["O", 0.4688, 0.9817, 0.879], ["O", 0.0497, 0.9912, 0.8625], ["O", 0.5177, 0.0324, 0.9633], ["O", 0.1898, 0.6014, 0.7857], ["O", 0.2191, 0.8499, 0.633], ["O", 0.6541, 0.8122, 0.6371], ["O", 0.004, 0.5002, 0.636], ["O", 0.9908, 0.9844, 0.7515], ["La", 0.1567, 0.4565, 0.663], ["O", 0.29, 0.1245, 0.9592], ["O", 0.6989, 0.4461, 0.9021], ["La", 0.5757, 0.8629, 0.8598], ["O", 0.3334, 0.6421, 0.6355], ["O", 0.0686, 0.7847, 0.7772], ["O", 0.2516, 0.7915, 0.8402], ["O", 0.6254, 0.6662, 0.7483], ["Si", 0.6627, 0.1696, 0.9527], ["La", 0.0238, 0.7261, 0.6612], ["O", 0.6836, 0.1556, 0.9197], ["O", 0.949, 0.4098, 0.6946], ["O", 0.7458, 0.1075, 0.8498], ["O", 0.0248, 0.1656, 0.6936], ["O", 0.8217, 0.6732, 0.6343], ["O", 0.5131, 0.0501, 0.6341], ["O", 0.9301, 0.5555, 0.7367], ["O", 0.2823, 0.0671, 0.8171], ["O", 0.5336, 0.1026, 0.7824], ["O", 0.1797, 0.3923, 0.8442], ["La", 0.6435, 0.6998, 0.9305], ["O", 0.3923, 0.627, 0.7072], ["La", 0.6267, 0.5999, 0.6632], ["La", 0.7399, 0.0984, 0.7963], ["La", 0.2, 0.6279, 0.7315], ["O", 0.606, 0.3418, 0.6349], ["O", 0.8194, 0.6599, 0.9588], ["O", 0.7336, 0.7846, 0.6937], ["O", 0.5592, 0.6202, 0.8501], ["La", 0.8745, 0.9813, 0.6627], ["La", 0.3292, 0.8566, 0.7934], ["O", 0.6555, 0.3088, 0.962], ["O", 0.8013, 0.5538, 0.6908], ["O", 0.0235, 0.8774, 0.6972]]}, "definitions": "The barrier for holes is the channel's valence edge less the insulator's, and that for electrons is the insulator's conduction edge less the channel's. By our own rule, the glass's valence edge passes over one filled level for every 20 anions, which in oxides usually puts it 0.2 to 0.7 eV under the highest, and with nitrogen can put it further. Its conduction edge passes over up to as many empty levels that are spread over fewer than ten atoms.", "run_times": ["r²SCAN and HSE06 on the channel's crystal (4 atoms): 11 s on 16 vCPUs (Intel Xeon).", "melt, quench and vibrations of the glass with PET-MAD, 6 runs (97 atoms): 786 to 857 s each on 4 vCPUs (Intel Xeon).", "r²SCAN relaxation of the glass in the DFT code, 6 runs (97 atoms): 129 to 767 s each on 16 vCPUs (AMD EPYC, Intel Xeon).", "levels of the glass in the DFT code, once with HSE06 and twice with dielectric-dependent PBE0, 6 runs (97 atoms): 252 to 488 s each on 16 vCPUs (AMD EPYC, Intel Xeon).", "melt and quench of the insulator on the channel with PET-MAD, 10 runs (274 atoms): 619 to 1,466 s each on 16 vCPUs (AMD EPYC, Intel Xeon).", "r²SCAN relaxation of the stack in the DFT code, 10 runs (364 atoms): 584 to 950 s each on 16 vCPUs (AMD EPYC, Intel Xeon)."]}